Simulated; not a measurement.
{"property": "hyperfine couplings of a paramagnetic defect, as ESR and ENDOR would see them", "host": "bixbyite In₂O₃", "formula": "In2O3", "defect": "Sn on a site of In next to a vacancy of In", "symbol": "Sn_In–v_In", "charge": -1, "spin_S": "1/2", "lies_on": "site 1 of In's 2 kinds (6 O at a mean 2.18 Å in the crystal) and site 2 of In's 2 kinds (6 O at a mean 2.19 Å in the crystal)", "method": "Every coupling is calculated by DFT, and not measured, in the plane-wave PAW program VASP 6.6.1 (a patched build), with the tensors as in Szász, Hornos, Marsman and Gali (Phys. Rev. B 88, 075202). Each is under its method's name: the screened hybrid HSE06; DD-PBE0, an unscreened hybrid with a share of 1/ε∞ = 0.232 of exact exchange (with ε∞ from r²SCAN in our DFT code); the meta-GGA r²SCAN; or the GGA PBEsol. With less exact exchange a trapped carrier tends to spread further. The cell has 160 sites, on r²SCAN's lattice from our DFT code, with the Γ point alone, a cutoff of 400 eV and the PAW files In_d, O and Sn_d_GW. The starting structure and the spin came from an earlier search over sites, shapes and spins, in r²SCAN and HSE06 in our DFT code. HSE06 relaxed it at that spin, aiming at forces under 0.05 eV/Å. Each method was then made self-consistent at that one structure and spin, from HSE06's orbitals. The contact term includes VASP's perturbative term for the core's polarisation at O, which VASP finds with a GGA's potential in every method. It leaves out the frozen core's polarisation at In and Sn. The calculation is scalar-relativistic, with no spin–orbit coupling, and so has no g shift and no orbital term. It has no vibrations either. Nuclear spins, moments and abundances are from EasySpin's table, after Stone (IAEA INDC(NDS)-0658 and 0650).", "lab_check": "For nuclei other than transition-metal guests' own, the method passed its check against 73 measured couplings of 45 centres: HSE06's median error in a coupling's size was 7%, with 65 within 30%. DD-PBE0's was 7%, r²SCAN's 10% and PBEsol's 19%. HSE06's median error in 16 measured quadrupole couplings' sizes was 8%, and 58 of 71 centres had the point group of their source's model. Signs weren't checked, and many of the measured values were read from abstracts or from others' tables. Another 8 measured centres have no finished calculation.", "known_error": "In tests in HSE06 on a few centres, the largest coupling of the atom with the most spin changed by up to 7% in a cell twice as large (5 centres, in SiC, AlN, Si₃N₄ and HfO₂), by up to 3% with a higher cutoff and finer grids (9 centres), and by under 1% when relaxed further (10). In the first two of those tests, weaker couplings changed by up to 11% and 6%. All of those were at the Γ point. For five more centres in smaller cells of InGaZnO₄, In₂O₃ and ZnO, three of them at a mean-value point, the higher cutoff and finer grids changed none by over 4%. In narrower gaps the spin reaches further, and the errors are larger: for Se⁺ in Si, in PBEsol, 512 sites on a mesh changed the nearest Si's coupling by about 20%, and a weaker one by over a factor of two. Each PAW file was tested on a few small radicals or free ions, against all-electron X2C in PySCF in the same functional, with the coupling's operator by our own code. Each isotope below has VASP's error in a for the worst test with s-like spin, and for the worst with pure p or d spin, whose a comes from polarisation alone, where there was such a test. Those errors are percentages of the all-electron HSE06 value, and a positive one lies on the side away from zero. With p or d spin, much of r²SCAN's and PBEsol's difference from HSE06 in a is this error in the core's treatment, so b and the atoms' spins compare the functionals more fairly. The field gradients weren't tested in that way. Quadrupole couplings of B, Zn, Ga, Ge and In may be somewhat off. Searching 61 defects again, with three times the random moves, found a lower state at 7 of their 183 stable charges (4%).", "definitions": "Couplings are for H = S·A·I, with the state's whole spin S, and include the sign of the isotope's magnetic moment. The isotropic part a is the contact term. The axial part b is half of the dipolar principal value of largest size, so an axial tensor has a + 2b along its axis and a − b across it. At g = 2, 28.0 MHz splits a line by 1 mT. Vzz is the electric field gradient's principal value of largest size, and η is |Vxx − Vyy|/|Vzz|. In the methods other than HSE06, b and Vzz are from the principal values whose axes lie nearest to HSE06's. An atom's spin is the net spin, in electrons, of all the space that is nearer to it than to any other atom, so a vacancy's is shared among its neighbours. The parts by angular momentum are those within its PAW sphere, which misses much of a diffuse orbital and can take in some of a neighbour's. Places are in Å from the defect's middle. They and the axes are in the Cartesian frame of the primitive cell below. A small v is a vacancy.", "notes": ["In the search this charge was never the lowest, at any Fermi level in the gap, so it would be seen only out of equilibrium, as after light or irradiation."], "structure_in_HSE06": {"in_words": "One Sn lies on a 6-fold site of In, with 6 O at 1.99 to 2.15 Å. A 6-fold site of In is empty, 3.32 Å from the Sn.", "atoms_as_element_x_y_z_spin": ["Sn 0.00 1.25 -1.09 0.00", "O 1.45 0.57 0.09 0.00", "O -1.50 0.12 -0.34 0.00", "O 0.88 -0.07 -2.46 0.00", "O -0.86 2.68 0.19 0.00", "O -1.29 2.20 -2.49 0.00", "O 1.36 2.62 -2.04 0.00", "O 0.99 -2.39 2.72 0.86", "O -1.01 -0.11 2.72 0.04", "O 1.59 -2.58 -0.24 0.00", "O -1.47 -3.00 0.15 0.00"]}, "spin_on_all_atoms_by_element": {"HSE06": {"In": -0.02, "O": 1.02, "Sn": 0.0}, "DD-PBE0": {"In": -0.02, "O": 1.02, "Sn": 0.0}, "r²SCAN": {"In": -0.03, "O": 1.03, "Sn": 0.0}, "PBEsol": {"In": -0.02, "O": 1.02, "Sn": 0.0}}, "isotopes": {"¹¹⁹Sn": {"I": "1/2", "γ/2π_MHz/T": -15.966, "natural_abundance_percent": 8.59, "tests_on_radicals": {"with s-like spin": {"all_electron_a_in_HSE06_MHz": -4108, "VASP's_error_percent": {"HSE06": -2, "r²SCAN": -3, "PBEsol": 4}}, "with pure p spin": {"all_electron_a_in_HSE06_MHz": -1134, "VASP's_error_percent": {"HSE06": -9, "r²SCAN": -22, "PBEsol": 8}}, "VASP's_error_in_b_in_HSE06_percent": 0}}, "¹⁷O": {"I": "5/2", "γ/2π_MHz/T": -5.774, "Q_barn": -0.0256, "natural_abundance_percent": 0.038, "tests_on_radicals": {"with s-like spin": {"all_electron_a_in_HSE06_MHz": -275, "VASP's_error_percent": {"HSE06": 3, "r²SCAN": 15, "PBEsol": 6}}, "with pure p spin": {"all_electron_a_in_HSE06_MHz": -58.8, "VASP's_error_percent": {"HSE06": 5, "r²SCAN": 69, "PBEsol": 19}}, "VASP's_error_in_b_in_HSE06_percent": 2}}, "¹¹⁵In": {"I": "9/2", "γ/2π_MHz/T": 9.386, "Q_barn": 0.77, "natural_abundance_percent": 95.71, "tests_on_radicals": {"with s-like spin": {"all_electron_a_in_HSE06_MHz": 3007, "VASP's_error_percent": {"HSE06": -3, "r²SCAN": 0, "PBEsol": 1}}, "with pure p spin": {"all_electron_a_in_HSE06_MHz": -489, "VASP's_error_percent": {"HSE06": -3, "r²SCAN": 2, "PBEsol": -2}}, "VASP's_error_in_b_in_HSE06_percent": 0}}}, "about_the_shells": "No symmetry was imposed on the runs. The approximate point group has those of the crystal's operations that keep the nearby atoms within 0.07 Å (0.2 Å in a flexible network, if its bonds match), and the main spins and their couplings within 15%, in HSE06 or on a mesh if one was run. Spins and tensors are averaged over it, since the supercell and its k-point often have less symmetry than the defect. Where they split like nuclei by more than that, the group found is too low. A shell is the nuclei of one element that lie about as far from the defect's middle and whose principal values match within about 5% of the largest, by symmetry or by chance. Its values are their mean, and its place, neighbours and axis are those of one of them. Only the defect's own atoms, those with the most spin and the most strongly coupled are given, and none that lies nearly as close to the defect's image in the next cell. The values are for one frozen structure, whose spin can be gathered on fewer atoms than ESR finds. A real centre that hops or tunnels between like distortions shows their average, and one on another of the host's sites may differ.", "approximate_point_group": "C1", "shells": [{"nucleus": "¹¹⁹Sn", "count": 1, "role": "the defect's own", "place_Å": "0.00 1.25 -1.09", "from_the_nearest_atom_with_the_most_spin_Å": 5.36, "neighbours": "6 O at 1.99 to 2.15 Å", "spin_on_each_atom": {"HSE06": 0.0, "DD-PBE0": 0.0, "r²SCAN": 0.0, "PBEsol": 0.0}, "isotropic_a_MHz": {"HSE06": 0.91, "DD-PBE0": 0.99, "r²SCAN": 2.01, "PBEsol": 3.95}, "axial_b_MHz": {"HSE06": -0.21, "DD-PBE0": -0.21, "r²SCAN": -0.22, "PBEsol": -0.2}, "principal_values_in_HSE06_MHz": [1.16, 1.1, 0.48], "axis_of_b_in_HSE06": "0.13 -0.66 0.74"}, {"nucleus": "¹⁷O", "count": 1, "role": "the one with the most spin in HSE06", "place_Å": "0.99 -2.39 2.72", "neighbours": "3 In at 2.20 to 2.28 Å", "spin_on_each_atom": {"HSE06": 0.863, "DD-PBE0": 0.856, "r²SCAN": 0.754, "PBEsol": 0.584}, "spin_in_its_sphere_in_HSE06": {"s": 0.013, "p": 0.69}, "isotropic_a_MHz": {"HSE06": -49.9, "DD-PBE0": -48.1, "r²SCAN": -91.3, "PBEsol": -24.8}, "core's_part_of_a_in_HSE06_MHz": 109, "axial_b_MHz": {"HSE06": -126, "DD-PBE0": -125, "r²SCAN": -112, "PBEsol": -84.1}, "principal_values_in_HSE06_MHz": [-301, 76.2, 75.3], "axis_of_b_in_HSE06": "-0.58 0.67 -0.46", "quadrupole_coupling_eQVzz/h_MHz": {"HSE06": -14.1, "DD-PBE0": -14.0, "r²SCAN": -11.8, "PBEsol": -7.82}, "η_in_HSE06": 0.11}, {"nucleus": "¹¹⁵In", "count": 1, "place_Å": "-0.04 -3.82 4.02", "from_the_nearest_atom_with_the_most_spin_Å": 2.2, "neighbours": "6 O at 2.16 to 2.20 Å", "spin_on_each_atom": {"HSE06": -0.006, "DD-PBE0": -0.006, "r²SCAN": -0.006, "PBEsol": -0.004}, "spin_in_its_sphere_in_HSE06": {"s": -0.006, "p": -0.006, "d": 0.003}, "isotropic_a_MHz": {"HSE06": -160, "DD-PBE0": -158, "r²SCAN": -169, "PBEsol": -147}, "axial_b_MHz": {"HSE06": -0.67, "DD-PBE0": -0.67, "r²SCAN": -0.5, "PBEsol": -0.77}, "principal_values_in_HSE06_MHz": [-161, -160, -158], "quadrupole_coupling_eQVzz/h_MHz": {"HSE06": 171, "DD-PBE0": 170, "r²SCAN": 159, "PBEsol": 164}, "η_in_HSE06": 0.14}, {"nucleus": "¹¹⁵In", "count": 1, "place_Å": "2.59 -1.55 4.03", "from_the_nearest_atom_with_the_most_spin_Å": 2.23, "neighbours": "6 O at 2.11 to 2.24 Å", "spin_on_each_atom": {"HSE06": -0.006, "DD-PBE0": -0.006, "r²SCAN": -0.006, "PBEsol": -0.004}, "spin_in_its_sphere_in_HSE06": {"s": -0.006, "p": -0.005, "d": 0.002}, "isotropic_a_MHz": {"HSE06": -143, "DD-PBE0": -141, "r²SCAN": -150, "PBEsol": -126}, "axial_b_MHz": {"HSE06": 0.57, "DD-PBE0": 0.58, "r²SCAN": 0.99, "PBEsol": 0.8}, "principal_values_in_HSE06_MHz": [-144, -143, -142], "axis_of_b_in_HSE06": "0.84 0.18 -0.52", "quadrupole_coupling_eQVzz/h_MHz": {"HSE06": 157, "DD-PBE0": 156, "r²SCAN": 138, "PBEsol": 121}, "η_in_HSE06": 0.53}, {"nucleus": "¹¹⁵In", "count": 1, "place_Å": "2.20 -3.77 1.36", "from_the_nearest_atom_with_the_most_spin_Å": 2.28, "neighbours": "6 O at 2.08 to 2.28 Å", "spin_on_each_atom": {"HSE06": -0.006, "DD-PBE0": -0.006, "r²SCAN": -0.006, "PBEsol": -0.006}, "spin_in_its_sphere_in_HSE06": {"s": -0.005, "p": -0.005, "d": 0.001}, "isotropic_a_MHz": {"HSE06": -120, "DD-PBE0": -118, "r²SCAN": -123, "PBEsol": -114}, "axial_b_MHz": {"HSE06": -1.29, "DD-PBE0": -1.32, "r²SCAN": -1.52, "PBEsol": -1.14}, "principal_values_in_HSE06_MHz": [-122, -119, -118], "axis_of_b_in_HSE06": "-0.16 -0.07 0.98", "quadrupole_coupling_eQVzz/h_MHz": {"HSE06": -114, "DD-PBE0": -113, "r²SCAN": -105, "PBEsol": -102}, "η_in_HSE06": 0.44}, {"nucleus": "¹⁷O", "count": 1, "place_Å": "-1.01 -0.11 2.72", "from_the_nearest_atom_with_the_most_spin_Å": 3.04, "neighbours": "3 In at 2.10 to 2.13 Å", "spin_on_each_atom": {"HSE06": 0.038, "DD-PBE0": 0.041, "r²SCAN": 0.091, "PBEsol": 0.139}, "spin_in_its_sphere_in_HSE06": {"s": 0.002, "p": 0.035}, "isotropic_a_MHz": {"HSE06": -9.65, "DD-PBE0": -9.67, "r²SCAN": -17.9, "PBEsol": -11.1}, "core's_part_of_a_in_HSE06_MHz": 5.69, "axial_b_MHz": {"HSE06": -6.73, "DD-PBE0": -7.12, "r²SCAN": -14.6, "PBEsol": -20.6}, "principal_values_in_HSE06_MHz": [-23.1, -2.94, -2.9], "axis_of_b_in_HSE06": "-0.65 0.74 0.19", "quadrupole_coupling_eQVzz/h_MHz": {"HSE06": 3.05, "DD-PBE0": 3.01, "r²SCAN": 2.11, "PBEsol": 1.4}, "η_in_HSE06": 0.31}, {"nucleus": "¹⁷O", "count": 1, "place_Å": "1.43 -5.07 3.00", "from_the_nearest_atom_with_the_most_spin_Å": 2.73, "neighbours": "4 In at 2.17 to 2.26 Å", "spin_on_each_atom": {"HSE06": 0.046, "DD-PBE0": 0.047, "r²SCAN": 0.054, "PBEsol": 0.06}, "spin_in_its_sphere_in_HSE06": {"s": 0.001, "p": 0.044}, "isotropic_a_MHz": {"HSE06": -4.82, "DD-PBE0": -4.45, "r²SCAN": -5.11, "PBEsol": -0.3}, "core's_part_of_a_in_HSE06_MHz": 7.22, "axial_b_MHz": {"HSE06": -8.68, "DD-PBE0": -8.82, "r²SCAN": -9.75, "PBEsol": -10.0}, "principal_values_in_HSE06_MHz": [-22.2, 3.97, 3.75], "axis_of_b_in_HSE06": "-0.02 1.00 0.05", "quadrupole_coupling_eQVzz/h_MHz": {"HSE06": 1.99, "DD-PBE0": 1.98, "r²SCAN": 1.87, "PBEsol": 1.7}, "η_in_HSE06": 0.75}, {"nucleus": "¹¹⁵In", "count": 1, "place_Å": "2.54 -6.65 3.96", "from_the_nearest_atom_with_the_most_spin_Å": 4.7, "neighbours": "6 O at 2.12 to 2.23 Å", "spin_on_each_atom": {"HSE06": 0.0, "DD-PBE0": 0.0, "r²SCAN": 0.0, "PBEsol": 0.0}, "spin_in_its_sphere_in_HSE06": {"s": -0.001, "d": 0.001}, "isotropic_a_MHz": {"HSE06": -19.1, "DD-PBE0": -18.9, "r²SCAN": -26.1, "PBEsol": -25.8}, "axial_b_MHz": {"HSE06": 0.97, "DD-PBE0": 1.0, "r²SCAN": 1.01, "PBEsol": 1.12}, "principal_values_in_HSE06_MHz": [-20.2, -19.9, -17.1], "axis_of_b_in_HSE06": "-0.49 0.76 -0.43", "quadrupole_coupling_eQVzz/h_MHz": {"HSE06": -112, "DD-PBE0": -112, "r²SCAN": -107, "PBEsol": -108}, "η_in_HSE06": 0.93}], "agreement_between_methods": {"about": "Each is against HSE06. The overlap is 1 − Σ|s − s′|/Σ(|s| + |s′|) over all atoms, and is 1 where their spins are the same. The counts and the mean are over the shells above that have a principal value of 5 MHz or more in HSE06, and the mean is of the changes' sizes, in the principal value whose axis lies nearest to that of HSE06's largest. DD-PBE0 has nearly HSE06's share of exact exchange in this host, so their agreement is little test.", "DD-PBE0": {"overlap_of_the_atoms'_spins": 0.99, "shells_with_the_same_sign_of_a": "7 of 7", "same_strongest_shell": true, "mean_change_in_the_largest_principal_value_percent": 1}, "r²SCAN": {"overlap_of_the_atoms'_spins": 0.89, "shells_with_the_same_sign_of_a": "7 of 7", "same_strongest_shell": true, "mean_change_in_the_largest_principal_value_percent": 24}, "PBEsol": {"overlap_of_the_atoms'_spins": 0.73, "shells_with_the_same_sign_of_a": "7 of 7", "same_strongest_shell": true, "mean_change_in_the_largest_principal_value_percent": 33}}, "host_crystal": {"space_group": "Ia-3", "primitive_cell_Å": ["5.0785 5.0785 5.0785", "5.0785 -5.0785 -5.0785", "-5.0785 5.0785 -5.0785"], "supercell_matrix": [[-1, 1, 0], [-1, -1, -2], [-1, -2, -1]], "nearest_image_Å": 14.4}, "run_times": ["a rough start in PBEsol or PBEsol+U, an HSE06 relaxation, and the couplings in HSE06 and then in the three other methods, in VASP (159 atoms): 7,444 s on 32 vCPUs (AMD EPYC)."]}